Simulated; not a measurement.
{"formula": "Cs2Rh2NpS6", "space_group": "C2/m", "property": "effective masses", "method": {"name": "r²SCAN+rVV10 without spin–orbit coupling or phonons, as the bare bands' conductivity masses, averaged over each edge's carriers at 300 K", "program": "The DFT code and BoltzTraP2 26.3.1"}, "notes": ["A carrier's mass is the harmonic mean over directions.", "The distance to the next band is the least at one k-point, among the states within 0.1 eV of the edge.", "The moments are held in their order, which a real crystal may have lost at 300 K. Another order, even of nearly the same energy, can halve or double a heavy mass.", "In reality an actinide's 5f bands are much changed by spin–orbit coupling and by correlation, which are left out, so the figures for any edge that is made of them are only a rough guide.", "The remaining notes are on the crystal's structure and ground state.", "A partly filled 5f shell has several states in r²SCAN, and a calculation can end in one that is up to 0.1 eV per atom above the lowest, with another gap and another ranking of the magnetic orders.", "The ground state's moments on neptunium are the spins alone, without the orbital moments that spin–orbit coupling brings. The real moments on neptunium, and their order, may be quite different, or they may vanish.", "r²SCAN puts the filled 5f levels of neptunium too high and the empty ones too low, so the real gap may be much wider than r²SCAN's.", "With spin–orbit coupling a gap in r²SCAN+rVV10 is usually too narrow, so it needn't be nearer the real one than the gap without.", "r²SCAN+rVV10 can choose the wrong magnetic order, or give one to a crystal that really has none."], "caution": "Some of these results are doubtful; see the notes after them.", "values": {"electron_mass_mₑ": 2.5, "electron_masses_by_direction_mₑ": {"along b": 1.7, "at 8° from [10−1]": 2.3, "at 9° from [101]": 5.4}, "electron_density_of_states_mass_mₑ": 4.6, "effective_density_of_conduction_states_at_300_K_per_cm3": 2.4e+20, "distance_to_the_next_conduction_band_of_its_spin_eV": 0.0, "hole_mass_mₑ": 5.4, "hole_masses_by_direction_mₑ": {"along a": 2.9, "along b": 7.2, "normal to the ab plane": 15}, "hole_density_of_states_mass_mₑ": 4.7, "effective_density_of_valence_states_at_300_K_per_cm3": 2.6e+20, "distance_to_the_next_valence_band_of_its_spin_eV": 0.09}, "structure": {"cell": {"a": 6.175, "b": 10.866, "c": 8.413, "beta": 102.5}, "sites": [["Cs", "4g", 0, 0.1626, 0], ["Rh", "4h", 0, 0.3341, 0.5], ["Np", "2c", 0, 0, 0.5], ["S", "4i", 0.3209, 0, 0.3278], ["S", "8j", 0.2325, 0.1831, 0.6679]], "relaxed_in": "r²SCAN+rVV10", "starting_structure": "a calculated one from the Alexandria database"}, "ground_state": {"method": "r²SCAN+rVV10", "program": "dft", "energy_above_hull_meV_per_atom": 11, "magnetic_order": "antiferromagnetic"}, "notes_on_the_results": {"notes": ["The gap of these bands, 1.13 eV, is well under HSE06's, 2.13, so their edges may be other states than the real ones, or have other shapes.", "The magnetic cell is twice as large as the crystal's primitive cell. That folds the bands, so the next band can be the same one, brought from another wavevector."], "on_the_method": {"known_error": "We have no test on magnets or on bands as narrow as its holes', whose masses depend strongly on the functional, and whose real carriers often hop as small polarons."}}, "run_times": {"this_property": ["r²SCAN+rVV10 single point with band energies, 6 runs (22 atoms, 72 k-points, spin-polarised): from 40 s (bands at 1 k-point) to 9.5 min (bands at 320 k-points) on 16 vCPUs, summing to 27 min.", "BoltzTraP2, band interpolation and Boltzmann transport (22 atoms, 24 bands, 519 irreducible k-points): 9 s on 4 vCPUs (AMD EPYC).", "Together these used 7.2 vCPU-hours."]}}